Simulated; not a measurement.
{"formula": "NiCoPdS4", "space_group": "Imma", "property": "relaxed structure and formation energy", "method": {"name": "r²SCAN", "program": "dft", "known_error": "On compounds other than oxides and halides in our tests, it missed measured formation enthalpies by 0.06 eV per atom and volumes by 1.6% on average. Its competing phases and elements may have used any of our builds. Put on one zero, their energies agreed within 0.13 meV per atom in nine of ten, but about one magnetic run in fifty ended in another state."}, "notes": ["A learned potential took the relaxation's first steps, and DFT finished it. No distortion of lower symmetry was looked for, except any that an order of spins or orbitals brings, so the crystal may be unstable against one.", "The hull is built from a list of measured and predicted phases of these elements, in the same method. Most of those were relaxed by a learned potential and then loosely by DFT, which in a few left the potential's cell as it was.", "In our tests the cohesive energies of 22 transition metals missed by 0.4 eV per atom on average, and a compound carries its elements' errors in proportion.", "The states at the Fermi level are averaged over about 0.1 eV.", "A label such as S1 counts that element's sites, in the structure's order.", "Our list of phases has no other structure of this formula, so none was compared."], "values": {"formation_energy_eV_per_atom": -0.463, "energy_above_hull_meV_per_atom": 33, "cohesive_energy_eV_per_atom": 4.08, "band_gap_eV": 0.0, "states_at_fermi_level_per_eV_per_atom": 0.37, "unenhanced_sommerfeld_coefficient_mJ_per_K2_per_mol_of_atoms": 0.87, "density_g_per_cm3": 5.33, "volume_Å3_per_atom": 15.68, "magnetic_order": "none", "dimensions_of_bonding": 3, "is_polar": false, "nearest_neighbours_Å": {"Co–S": 2.25, "Ni–S": 2.28, "Pd–S": 2.31}, "neighbours": {"Ni": "6 S at 2.28 Å [NiS₆ octahedron, angles 82 to 98°]", "Co": "6 S at 2.25 Å [CoS₆ octahedron, angles 83 to 97°]", "Pd": "4 S (2 at 2.31 and 2 at 2.32 Å) [PdS₄ tetrahedron]", "S1": "2 Co at 2.25 Å, 1 Ni at 2.28 Å and 1 Pd at 2.32 Å", "S2": "1 Co at 2.25 Å, 2 Ni at 2.28 Å and 1 Pd at 2.31 Å"}, "shortest_distances_of_other_pairs_Å": {"Co–Co": 3.35, "Ni–Co": 3.39, "Ni–Ni": 3.42, "Ni–Pd": 3.95, "Co–Pd": 3.99}, "lowest_mixture_of_other_formulas": [{"formula": "Ni3Co3S8", "space_group": "R-3m", "share_of_atoms": 0.5, "formation_energy_eV_per_atom": -0.536, "structure_is_from": "Alexandria"}, {"formula": "PdS", "space_group": "P4_2/m", "share_of_atoms": 0.286, "formation_energy_eV_per_atom": -0.467, "structure_is_from": "the Materials Project"}, {"formula": "CoS2", "space_group": "Pa-3", "share_of_atoms": 0.107, "formation_energy_eV_per_atom": -0.46, "structure_is_from": "the Materials Project"}, {"formula": "NiS2", "space_group": "Pa-3", "share_of_atoms": 0.107, "formation_energy_eV_per_atom": -0.429, "structure_is_from": "the Materials Project"}], "energy_above_that_mixture_meV_per_atom": 33}, "structure": {"cell": {"a": 6.706, "b": 6.844, "c": 9.568}, "sites": [["Ni", "4a", 0, 0, 0], ["Co", "4c", 0.25, 0.25, 0.25], ["Pd", "4e", 0, 0.25, 0.628], ["S", "8h", 0, 0.0322, 0.2371], ["S", "8i", 0.2231, 0.25, 0.016]], "relaxed_in": "r²SCAN", "before_relaxation": {"source": "a calculated one from the Alexandria database", "space_group": "Imma", "cell": {"a": 6.736, "b": 6.904, "c": 9.615}, "sites": [["Ni", "4a", 0, 0, 0], ["Co", "4c", 0.25, 0.25, 0.25], ["Pd", "4e", 0, 0.25, 0.6292], ["S", "8h", 0, 0.0342, 0.2373], ["S", "8i", 0.2219, 0.25, 0.0165]]}}, "notes_on_the_results": {"notes": ["Through its 6 S, Ni shares edges with 2 Ni and 4 Co, and corners with 6 Pd. Through its 6 S, Co shares edges with 4 Ni and 2 Co, and corners with 6 Pd. Through its 4 S, Pd shares corners with 6 Ni and 6 Co.", "The formation energy is relative to ferromagnetic fcc Ni, ferromagnetic fcc Co (lower in r²SCAN than its usual form), fcc Pd (ferromagnetic in r²SCAN, unlike the real metal; the moments lower that metal by about 10 meV per Pd atom) and orthorhombic S₈.", "No lower state came from starting with parallel or opposed spins."]}, "run_times": {"relaxation_and_ground_state": ["The learned potential PET-OMat, first guess at the structure, which DFT may not use (14 atoms): 10 s on 4 vCPUs (AMD EPYC).", "r²SCAN single point, 13 runs (14 atoms): from 12 s (144 k-points, light settings) to 33 s (5×5×5 k-mesh, spin-polarised, light settings) on 4 vCPUs (AMD EPYC), summing to 4.7 min.", "r²SCAN single point, 15 runs: from 8 s (14 atoms, 432 k-points) to 44 s (28 atoms, 90 k-points, spin-polarised, light settings) on 16 vCPUs (AMD EPYC), summing to 6.0 min.", "r²SCAN relaxation (14 atoms, 192 k-points, 5 steps): 12 s on 16 vCPUs (AMD EPYC).", "r²SCAN single point with band energies (14 atoms, 192 k-points, bands at 176 k-points): 14 s on 16 vCPUs (AMD EPYC).", "Together these used 2.0 vCPU-hours."]}}